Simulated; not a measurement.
{"formula": "Tl3TaS4", "space_group": "I-43m", "property": "relaxed structure and ground state", "method": {"name": "r²SCANh", "program": "dft", "in_general": "The crystal is relaxed with density functional theory in a plane-wave PAW code, using r²SCANh, a hybrid of r²SCAN with a tenth of exact exchange, with spin. DFT starts from a learned potential's guess (PET-MAD or PET-OMat) where that lies near the starting structure, and from the starting structure too where the guess goes far. A few collinear magnetic orders are tried wherever a moment survives, and the relaxation keeps the starting symmetry unless such an order lowers it. All this is at 0 K, for perfectly ordered crystals, without zero-point energy, spin–orbit coupling, a Hubbard U or long-range dispersion forces. Here r²SCAN relaxes each crystal first and searches its magnetic orders. r²SCANh then relaxes it again on a coarser k-mesh, and its energy is corrected to the usual mesh by the change that r²SCAN shows between the two. That leaves an error of about 2 meV per atom in an insulator, and up to 20 in a metal. Where both functionals give a crystal no moments and a gap of over 0.15 eV, and r²SCAN shows that the coarser mesh displaces its structure, that is corrected in the same way.", "caveats": ["Spin–orbit coupling, which is left out, may narrow this gap. In our tests on 202 insulators with thallium, pooled over methods from PBE and r²SCAN to hybrids and G₀W₀, it took 0.15 eV off the gap in the median, and up to 1.0."]}, "values": {"volume_Å3_per_atom": 29.08, "density_g_per_cm3": 6.58, "formation_energy_eV_per_atom": -0.836, "band_gap_eV": 3.39, "least_direct_gap_eV": 3.48, "magnetic_order": "none"}, "structure": {"cell": {"a": 7.749}, "sites": [["Tl", "6b", 0, 0.5, 0.5], ["Ta", "2a", 0, 0, 0], ["S", "8c", 0.1694, 0.1694, 0.1694]], "relaxed_in": "r²SCANh", "starting_structure": "a measured one from the Crystallography Open Database", "before_relaxation": {"space_group": "I-43m", "cell": {"a": 7.67}, "sites": [["Tl", "6b", 0, 0.5, 0.5], ["Ta", "2a", 0, 0, 0], ["S", "8c", 0.18, 0.18, 0.18]]}}, "measured": ["Measured at an unlisted temperature: a = 7.670 Å (Crevecoeur, Acta Crystallographica 17, 757, 1964; COD 2310548). The relaxed volume is 3.1% larger. In the measured cell, the relaxed fractional coordinates put every atom within 0.15 Å of its measured place."], "notes_on_the_results": {"notes": ["Relaxed Tl₃TaS₄: space group I-43m, 8 atoms in the primitive cell, 29.08 Å³ per atom, 6.58 g/cm³", "Neighbours: Tl has 4 S at 3.16 Å [TlS₄, with angles of 72 and 131°]. Ta has 4 S at 2.27 Å [TaS₄ tetrahedron]. S has 1 Ta at 2.27 Å and 3 Tl at 3.16 Å. The shortest Tl–Tl distance is 3.87 Å and Tl–Ta 3.87 Å.", "Formation energy: −0.836 eV per atom, from hcp Tl (space group P6_3/mmc), bcc Ta (space group Im-3m) and orthorhombic S₈ (space group Fddd).", "Magnetism: no moments.", "r²SCAN had relaxed the crystal to 29.06 Å³ per atom.", "Band gap (r²SCANh): 3.39 eV, indirect, from N to H. The least direct gap is 3.48 eV, at N. Spin–orbit coupling, which is left out, may narrow this gap. In our tests on 202 insulators with thallium, pooled over methods from PBE and r²SCAN to hybrids and G₀W₀, it took 0.15 eV off the gap in the median, and up to 1.0. On this structure r²SCAN's gap is 2.88 eV, and its least direct gap is 2.97 eV."]}, "run_times": {"this_calculation": ["r²SCAN single point, 3 runs (8 atoms): from 4 s (3×3×3 k-mesh) to 7 s (4×4×4 k-mesh, spin-polarised) on 4 vCPUs, summing to 17 s.", "r²SCAN relaxation, 2 runs (8 atoms): 7 s (4×4×4 k-mesh, 4 steps) and 9 s (6×6×6 k-mesh, 2 steps) on 4 vCPUs (Intel Xeon 6975P-C).", "r²SCANh relaxation (8 atoms, 3×3×3 k-mesh, 3 steps): 17 s on 16 vCPUs (AMD EPYC).", "r²SCAN single point with band energies, 2 runs (8 atoms, 4×4×4 k-mesh): 13 s (bands at 7 k-points) and 14 s (bands at 19 k-points) on 4 vCPUs (Intel Xeon).", "r²SCANh single point (8 atoms, 4×4×4 k-mesh): 18 s on 16 vCPUs (AMD EPYC).", "Together these used 13 vCPU-minutes."]}}